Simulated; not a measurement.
{"formula": "ScPt2Sn", "space_group": "Fm-3m", "property": "vacancy", "of": {"defect": "Sc vacancy", "charge": 0}, "method": {"name": "r²SCAN supercell, relaxed in a fixed cell", "program": "dft", "known_error": "In 25 pure metals the vacancy's energy was 0.3 eV from the measured one on average and up to 1.1 eV off; no alloy or metallic compound was checked, and of magnetic compounds only two oxides, whose O vacancies were 0.3 and 0.9 eV too high."}, "notes": ["The values leave out spin–orbit coupling.", "The remaining notes are on the crystal's structure and ground state.", "A real form can lie above another if it is made at high pressure or temperature. DFT can also misrank two forms, as r²SCAN puts rutile above anatase, and hcp Co above bcc."], "caution": "The crystal's structure or ground state is in some doubt; see the notes after the results.", "structure": {"cell": {"a": 6.569}, "sites": [["Sc", "4a", 0, 0, 0], ["Pt", "8c", 0.25, 0.25, 0.25], ["Sn", "4b", 0.5, 0.5, 0.5]], "relaxed_in": "r²SCAN", "starting_structure": "a measured one from the Crystallography Open Database"}, "values": {"formation_energy_with_its_atom_put_in_its_element_eV": null, "element_as": null, "change_of_net_moment_muB": null}, "ground_state": {"method": "r²SCAN", "program": "dft", "energy_above_hull_meV_per_atom": 97, "magnetic_order": "none"}, "notes_on_the_results": {"notes": ["Its energy isn't settled. One Pt lies 7.2 Å away, about as far as the supercell reaches, yet its bond to one Pt, which is 5.4 Å from the defect, goes from 3.28 to 3.59 Å. So the distortion may be that of the defect and its copies together, and a lone one's may differ. The crystal itself has a lower form, into which the defect lets it relax. With the atom put back, the supercell of 48 atoms relaxes to 8 meV per atom under the crystal, or 0.39 eV in all. There Pt has moved furthest, by 0.40 Å, and to within 0.1 Å the space group is C2/m. In a metal, so small a gain may come from the sampling of k-points. In a supercell of 48 atoms that repeats every 9.3 Å, the calculation gave 2.62 eV for the vacancy, against hcp Sc (space group P6_3/mmc, ferromagnetic in r²SCAN, unlike the real metal; the moments lower that metal by about 40 meV per Sc atom). The vacancy is set against the supercell relaxed without it, which lies 0.39 eV under the undistorted crystal. A lone vacancy's energy in this crystal may be very different, so nothing here counts as a value. A learned potential (PET-OMat) finds the crystal itself ready to distort, as DFT does, so DFT started from the undistorted crystal. Other minima weren't looked for, and one may be lower.", "The remaining notes are on the crystal's structure and ground state.", "Another structure of this formula, one built by analogy with a form of YPt₂Sn, in space group P6_3/mmc, lies 81 meV per atom below the crystal."]}, "run_times": {"this_property": ["The learned potential PET-OMat, relaxations of a supercell with a vacancy (47 atoms, 1 defect position): 24 s on 16 vCPUs (AMD EPYC).", "r²SCAN relaxation in a fixed cell (47 atoms, 18 k-points, 8 steps): 5 s on one H100 GPU.", "r²SCAN relaxation in a fixed cell (48 atoms, 18 k-points, 7 steps): 1.8 min on 4 vCPUs (Intel Xeon Platinum 8488C).", "r²SCAN single point, 3 runs: from 3 s (4 atoms, 6×6×6 k-mesh) to 96 s (47 atoms, 18 k-points, spin-polarised) on 4 vCPUs (Intel Xeon 6975P-C), summing to 2.6 min.", "r²SCAN single point, 3 runs: from 24 s (47 atoms, 18 k-points, spin-polarised) to 51 s (48 atoms, 192 k-points) on 16 vCPUs (AMD EPYC), summing to 2.0 min.", "Together these used 56 vCPU-minutes and 5 s of an H100.", "Its runs, timed or not, include those on the perfect crystal, but not any shared ones behind its element's energy."]}}